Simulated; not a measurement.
{"formula": "Pd4Ag2Au3", "space_group": "C2/m", "property": "plasma frequency and Fermi velocity", "method": {"name": "r²SCAN", "program": "The DFT code and BoltzTraP2 26.3.1", "known_error": "In our tests on 28 metals, its plasma frequencies missed the measured ones by 13% in the median and were mostly too high, most of all in the magnets Fe and FeSn, at 1.7 and 2.6 times the measured."}, "notes": ["BoltzTraP2 interpolated the bands from 3416 irreducible k-points. The sums over the Fermi surface are at 300 K, without spin–orbit coupling. The plasma frequency is Drude's, unscreened. All electrons are taken to have one mean free path λ, which isn't calculated. Correlations that make electrons heavier are left out."], "structure": {"cell": {"a": 12.134, "b": 4.004, "c": 6.351, "beta": 108.79}, "sites": [["Pd", "4i", 0.2222, 0, 0.337], ["Pd", "4i", 0.4432, 0, 0.6652], ["Ag", "4i", 0.3336, 0, 0.999], ["Au", "2a", 0, 0, 0], ["Au", "4i", 0.1123, 0, 0.662]], "relaxed_in": "r²SCAN", "starting_structure": "a calculated one from the Open Quantum Materials Database"}, "values": {"plasma_frequency_eV": 5.62, "rms_fermi_velocity_1e5_m_per_s": 6.95, "resistivity_times_mean_free_path_1e-16_ohm_m2": 12.1, "lowest_plasma_frequency_eV": 5.3, "highest_plasma_frequency_eV": 5.89, "resistivity_times_mean_free_path_along_best_axis_1e-16_ohm_m2": 11.1, "resistivity_times_mean_free_path_along_worst_axis_1e-16_ohm_m2": 13.4}, "ground_state": {"method": "r²SCAN", "program": "dft", "energy_above_hull_meV_per_atom": 4, "magnetic_order": "none"}, "notes_on_the_results": {"notes": ["The plasma frequency is 5.89 eV at 2° from [10−1], 5.66 along b and 5.30 at 25° from the normal to the ab plane, with a root mean square of 5.62. On their own k-mesh, these sums have 0.41 states per eV and atom at the Fermi level.", "The resistivity times λ is 11.1 × 10⁻¹⁶ Ω m² at 9° from a, 11.9 along b and 13.4 at 9° from the normal to the ab plane, with a harmonic mean of 12.1."]}, "run_times": {"this_property": ["r²SCAN single point with band energies, 11 runs (9 atoms, 360 k-points): from 12 s (bands at 153 k-points) to 25 s (bands at 320 k-points) on 16 vCPUs (AMD EPYC), summing to 3.7 min.", "BoltzTraP2, band interpolation and Boltzmann transport, 3 runs (9 atoms, 7 bands): from 11 s (153 irreducible k-points) to 16 s (1,171 irreducible k-points) on 4 vCPUs (AMD EPYC), summing to 40 s.", "BoltzTraP2, band interpolation and Boltzmann transport (9 atoms, 7 bands, 3,416 irreducible k-points): 29 s on 32 vCPUs (AMD EPYC).", "Together these used 77 vCPU-minutes."]}}